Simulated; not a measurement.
{"formula": "RbSmMgS3", "space_group": "P2_1/m", "property": "core-level binding energy in X-ray photoemission", "of": {"line": "Mg 2p3/2"}, "method": {"name": "HSE06 without the valence electrons' spin–orbit coupling, with a core electron taken out of one atom in a supercell of 48 atoms, and the valence electrons relaxed (ΔSCF)", "program": "our DFT code", "known_error": "In our tests without moments, this calculation in HSE06 missed 25 measured lines of B to Ti by 0.45 eV on average, mostly on the low side."}, "notes": ["The hole leaves the supercell charged. Our DFT code adds 0.48 eV for its periodic images, with the electrons' permittivity of 3.3 to 4.3 that it gives in r²SCAN.", "Counted from the valence band's top, an energy tells as much of that top as of the atom's charge, and a spectrum that is counted from the Fermi level would lie higher.", "The 4f electrons of Sm are held in the core, so the line is counted from a valence band's top that leaves out their levels, though those may be the real crystal's highest filled ones.", "The energies are the calculation's own, with no measured line to set their scale. In the supercell, our DFT code's search for a lower state of the electrons was off. Satellites, vibrations and surfaces are left out.", "The remaining notes are on the crystal's structure and ground state.", "Sm is calculated as trivalent, with its 4f electrons held in the core, so their moment and levels are left out. Its PAW file is pslibrary's, regenerated with an added f projector that was set by agreement with VASP.", "Sm's empty 4f level may really lie below the conduction band, and narrow the gap.", "The gap in r²SCAN+rVV10 is usually too narrow, unless a real 4f level lies inside it."], "structure": {"cell": {"a": 8.949, "b": 4.155, "c": 9.65, "beta": 106.38}, "sites": [["Rb", "2e", 0.2047, 0.25, 0.2303], ["Sm", "2e", 0.6672, 0.25, 0.1358], ["Mg", "2e", 0.0854, 0.25, 0.6092], ["S", "2e", 0.1194, 0.25, 0.8626], ["S", "2e", 0.5349, 0.25, 0.844], ["S", "2e", 0.8102, 0.25, 0.46]], "relaxed_in": "r²SCAN+rVV10", "starting_structure": "a calculated one from the Alexandria database"}, "values": {"binding_energy_from_the_valence_band_top_eV": 48.75, "counted_from": "the valence band's top"}, "ground_state": {"method": "r²SCAN+rVV10", "program": "our DFT code", "energy_above_hull_meV_per_atom": 87, "magnetic_order_without_4f_moments": "none"}, "notes_on_the_results": {"notes": ["The same calculation in plain r²SCAN gives 50.51 eV. Part of that difference is the core's own, and alike in all of the element's crystals."]}, "run_times": {"this_property": ["Our DFT code, HSE06 single point (12 atoms, 16 k-points): 49 s on 16 vCPUs (AMD EPYC).", "Our DFT code, r²SCAN DFPT permittivity and Born charges with their ground state (12 atoms, 30 k-points, 256-point k-mesh for the field's response in a reduced basis, 480-point k-mesh for the sum of the electric susceptibility): 2.8 min on 16 vCPUs (Intel Xeon).", "pydefect, image-charge correction: 1 s on 4 vCPUs (Intel Xeon).", "Our DFT code, HSE06 ΔSCF core-level binding energy from a ground state and a spin-polarised core-hole run (48 atoms, 4 k-points): 47 min on 32 vCPUs (Intel Xeon).", "Our DFT code, r²SCAN+rVV10 single point (12 atoms, 16 k-points): 12 s on 4 vCPUs (Intel Xeon).", "Our DFT code, r²SCAN single point (12 atoms, 16 k-points): 6 s on 4 vCPUs (AMD EPYC).", "Our DFT code, r²SCAN ΔSCF core-level binding energy from a ground state and a spin-polarised core-hole run (48 atoms, 4 k-points): 89 s on 16 vCPUs (Intel Xeon).", "Together these used 26 vCPU-hours."]}}